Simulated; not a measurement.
{"formula": "Ba2Sn", "space_group": "Pnma", "property": "point defect", "of": {"defect": "Ba vacancy", "site": ["Ba", "4c", 0.0202, 0.25, 0.178]}, "method": {"name": "HSE06 supercell at one k-point, with the atoms held where r²SCAN left them after a search in PBEsol, and corrected for its size", "program": "VASP 6.6.1, with our DFT code for the band gap and the permittivities, and pydefect 0.10.1 for the correction"}, "notes": ["VASP then ran HSE06 on four of the defect's structures and on the perfect cell, with the atoms held. Those are the states that were stable in r²SCAN or might become so, and the hybrid hasn't tested any other charge. The valence-band top is the perfect cell's highest level, moved by r²SCAN's step from its k-point to the true top, and the gap of 0.4 eV is HSE06's by our DFT code. These values leave out spin–orbit coupling, which hardly changes the ground state's gap.", "A shallow level's depth isn't the hybrid's own, since the model takes its mass and permittivity from the study in r²SCAN."], "caution": "Some of these results are doubtful; see the notes after them.", "structure": {"cell": {"a": 8.816, "b": 5.672, "c": 10.656}, "sites": [["Ba", "4c", 0.0202, 0.25, 0.178], ["Ba", "4c", 0.1533, 0.25, 0.5795], ["Sn", "4c", 0.2491, 0.25, 0.8975]], "relaxed_in": "r²SCAN", "starting_structure": "a calculated one from the Materials Project"}, "values": {"host_band_gap_eV": 0.36, "stable_charges": [0, -1, -2], "transition_levels": [{"charges": "0/-1", "above_valence_band_eV": 0.0, "below_conduction_band_eV": 0.36, "kind": "shallow acceptor"}, {"charges": "-1/-2", "above_valence_band_eV": 0.03, "below_conduction_band_eV": 0.34, "kind": "shallow acceptor"}]}, "ground_state": {"method": "r²SCAN", "program": "our DFT code", "energy_above_hull_meV_per_atom": 0, "magnetic_order": "none"}, "notes_on_the_results": {"notes": ["Charges from +2 to −2 were calculated, in a supercell of 48 atoms whose images lie 13.8 Å apart. There, at one mean-value k-point, away from Γ, VASP relaxed 16 defect structures with PBEsol, and then, with r²SCAN, the best at each charge that the defect held. A relaxation stops, often at its first step in the second functional, once it is predicted to gain under 4 meV more in the first or 8 meV in the second, and that gain is counted. One that runs out of steps may have up to 50 meV left. The size correction (after Kumagai and Oba) uses a static permittivity of 23 to 30 by axis, from our DFT code's perturbation theory with r²SCAN. That functional gives this crystal a direct gap of only 0.25 eV, so the permittivity is a rough one, from a coarse k-mesh that avoids the points of high symmetry. Of two sites it is on the one that is lowest at a charge of −2, by 0.06 eV in PBEsol. Its other charges were started only there, and on another site its levels may differ.", "As the Fermi level rises through the gap, the defect's charge goes from 0 to −1, then −2. (0/−1) is shallow: no deeper state of its hole was found, and a hydrogen-like model with a calculated band mass of 0.33 free-electron masses binds it by under 0.01 eV. (−1/−2) is shallow: no deeper state of its hole was found, and a hydrogen-like model with a calculated band mass of 0.33 free-electron masses binds it by roughly 0.025 eV. No positive state was found to be stable in the gap (though the crossing (+2/−2) lies only 0.12 eV inside the valence band).", "Counting from the valence-band top, the study from r²SCAN's energies, in the same gap, has (0/−1) shallow, under 0.01 eV from the valence-band top by a hydrogen-like model; (−1/−2) shallow, about 0.025 eV from the valence-band top by a hydrogen-like model.", "At a charge of −2, its 5 nearest Sn (at first 3.61 to 4.20 Å away) move about 0.25 Å outwards, and its 5 nearest Ba (at first 4.13 to 4.24 Å away) move about 0.4 Å inwards.", "In HSE06 some of the charge is in a band at a charge of −1, so that state is left out.", "At a charge of +1 at least one starting structure didn't settle, or rearranged the whole cell, and is left out. At a charge of 0 or above, the vacancy's holes can bond the anions around it in many ways. So further starting structures brought those anions together, or moved one towards the empty site. The most promising new structures, if any, were also relaxed in r²SCAN, and count where it finds them clearly lower. A still lower one isn't ruled out.", "These further numbers aren't settled. A state at a charge of −1 isn't counted, since some of the charge is in a band. If it is counted, then by HSE06's own states, at +2, +1, −1 and −2, (−1/−2) lies 0.03 eV inside the valence band. The energy of so spread a hole depends on the cell. At its one k-point, the perfect crystal's highest filled level lies 0.30 eV below the valence-band top, and the hole gains up to 0.06 eV by exchange with itself.", "The remaining notes are on the crystal's structure and ground state.", "In r²SCAN, a gap as narrow as this crystal's is often half the real one, or less."], "on_the_method": {"known_error": "This sort of defect wasn't checked systematically, but donors' levels deeper than 0.1 eV were 0.3 eV from measured ones on average, and anion vacancies' 0.5 eV."}}, "run_times": {"this_property": ["Our DFT code, r²SCAN single point, 2 runs (12 atoms): 11 s (24 k-points) and 22 s (90 k-points) on 4 vCPUs (AMD EPYC).", "Our DFT code, HSE06 single point with band energies, 2 runs (12 atoms, 45 k-points): 2.4 min (bands at 3 k-points) and 3.1 min (bands at 7 k-points) on 32 vCPUs (AMD EPYC).", "Our DFT code, r²SCAN single point with band energies (12 atoms, 54 k-points, bands at 4 k-points): 16 s on 4 vCPUs (AMD EPYC).", "Our DFT code, r²SCAN DFPT permittivity and Born charges with their ground state (12 atoms, 16 k-points): 3.3 min on 16 vCPUs (AMD EPYC).", "Our DFT code, r²SCAN DFPT Γ-point phonons with their ground state (12 atoms, 16 k-points): 5.2 min on 16 vCPUs (AMD EPYC).", "pydefect, finite-size charge corrections, 17 runs: 2 to 3 s each on 4 vCPUs, summing to 37 s.", "Its runs, timed or not, include those on the perfect crystal, and the semilocal search for the defect's structures."]}}